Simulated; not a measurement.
{"series": "Monolayers of SnS's type, with X and S above, Sn and S below", "what_changes": "the element X", "about": "These values are gathered from the members' own records, and the series may have further members that aren't given here. A pair of members is compared in the methods that have both. The methods disagree on it if two put it in opposite orders, each by more than any stated margin, and it's otherwise too close to tell if one is within that margin. Signs are counted likewise. A percentage is null where the mean size is within the margin. Agreement between methods doesn't show that they're right.", "quantities": [{"quantity": "the size of the polarisation along x, in pC/m", "methods_and_checks": ["Plane-wave PAW DFT in VASP, for free-standing layers with static nuclei, each in its method's own structure. Any values in HSE06 or the RPA are instead single points on the r²SCAN+rVV10 structures. Each layer's type of structure is assumed, and it may never have been made in that form. The layer has two puckered planes, in a rectangular cell of 4 atoms. Its polar shift is the metals' along x (armchair), against the chalcogens that they face across the layer. The barrier is the top of the path over the polar form, with that form's lattice held. A free lattice could instead turn its polar axis by way of the form with the shift along the diagonal, which lies far lower. Polarisations, energies and gaps weren't checked against measurements. r²SCAN+rVV10's polar displacements are 21% off those measured in bulk crystals."], "members": [{"member": "SnGeS₂ (Ge and S above, Sn and S below)", "r²SCAN+rVV10": 457.0, "r²SCAN": 482.0, "PBEsol": 303.0, "LDA": 296.0, "HSE06": 454.0}, {"member": "SnS", "r²SCAN+rVV10": 343.0, "r²SCAN": 385.0, "PBEsol": 138.0, "LDA": 113.0, "HSE06": 341.0}, {"member": "SnSiS₂ (Si and S above, Sn and S below)", "note": "In r²SCAN+rVV10, r²SCAN, PBEsol and LDA another form lies lower. Its own record lists a doubt.", "r²SCAN+rVV10": 536.0, "r²SCAN": 546.0, "PBEsol": 468.0, "LDA": 438.0, "HSE06": 535.0}], "agreement": {"margin": 2.0, "all methods": {"on_each_member's_sign": {"agree": 3, "disagree": 0}, "on_each_pair's_order": {"agree": 3, "disagree": 0}}, "r²SCAN against r²SCAN+rVV10": {"on_each_member's_sign": {"agree": 3, "disagree": 0}, "on_each_pair's_order": {"agree": 3, "disagree": 0}, "mean_difference": 25.7, "mean_absolute_difference_as_percent_of_the_mean_size": 5.8, "mean_absolute_difference_in_changes_between_members_as_percent_of_their_mean_size": 16.6}, "PBEsol against r²SCAN+rVV10": {"on_each_member's_sign": {"agree": 3, "disagree": 0}, "on_each_pair's_order": {"agree": 3, "disagree": 0}, "mean_difference": -142.0, "mean_absolute_difference_as_percent_of_the_mean_size": 32.0, "mean_absolute_difference_in_changes_between_members_as_percent_of_their_mean_size": 71.0}, "LDA against r²SCAN+rVV10": {"on_each_member's_sign": {"agree": 3, "disagree": 0}, "on_each_pair's_order": {"agree": 3, "disagree": 0}, "mean_difference": -163.0, "mean_absolute_difference_as_percent_of_the_mean_size": 36.6, "mean_absolute_difference_in_changes_between_members_as_percent_of_their_mean_size": 68.4}, "HSE06 against r²SCAN+rVV10": {"on_each_member's_sign": {"agree": 3, "disagree": 0}, "on_each_pair's_order": {"agree": 3, "disagree": 0}, "mean_difference": -2.0, "mean_absolute_difference_as_percent_of_the_mean_size": 0.4, "mean_absolute_difference_in_changes_between_members_as_percent_of_their_mean_size": 1.0}}}, {"quantity": "the barrier to uniform reversal with the lattice held, in meV per cell", "methods_and_checks": ["Plane-wave PAW DFT in VASP, for free-standing layers with static nuclei, each in its method's own structure. Any values in HSE06 or the RPA are instead single points on the r²SCAN+rVV10 structures. Each layer's type of structure is assumed, and it may never have been made in that form. The layer has two puckered planes, in a rectangular cell of 4 atoms. Its polar shift is the metals' along x (armchair), against the chalcogens that they face across the layer. The barrier is the top of the path over the polar form, with that form's lattice held. A free lattice could instead turn its polar axis by way of the form with the shift along the diagonal, which lies far lower. Polarisations, energies and gaps weren't checked against measurements. r²SCAN+rVV10's polar displacements are 21% off those measured in bulk crystals."], "members": [{"member": "SnGeS₂ (Ge and S above, Sn and S below)", "r²SCAN+rVV10": 424.43, "r²SCAN": 545.73, "PBEsol": 76.16, "LDA": 63.83, "HSE06": 411.12}, {"member": "SnS", "r²SCAN+rVV10": 95.31, "r²SCAN": 163.43, "PBEsol": 2.04, "LDA": 0.76, "HSE06": 88.84, "RPA@PBEsol": 91.54}, {"member": "SnSiS₂ (Si and S above, Sn and S below)", "note": "In r²SCAN+rVV10, r²SCAN, PBEsol and LDA another form lies lower. Its own record lists a doubt.", "r²SCAN+rVV10": 821.62, "r²SCAN": 912.08, "PBEsol": 416.12, "LDA": 306.1, "HSE06": 840.54}], "agreement": {"margin": 0.5, "all methods": {"on_each_member's_sign": {"agree": 3, "disagree": 0}, "on_each_pair's_order": {"agree": 3, "disagree": 0}}, "r²SCAN against r²SCAN+rVV10": {"on_each_member's_sign": {"agree": 3, "disagree": 0}, "on_each_pair's_order": {"agree": 3, "disagree": 0}, "mean_difference": 93.3, "mean_absolute_difference_as_percent_of_the_mean_size": 20.9, "mean_absolute_difference_in_changes_between_members_as_percent_of_their_mean_size": 7.3}, "PBEsol against r²SCAN+rVV10": {"on_each_member's_sign": {"agree": 3, "disagree": 0}, "on_each_pair's_order": {"agree": 3, "disagree": 0}, "mean_difference": -282.0, "mean_absolute_difference_as_percent_of_the_mean_size": 63.1, "mean_absolute_difference_in_changes_between_members_as_percent_of_their_mean_size": 43.0}, "LDA against r²SCAN+rVV10": {"on_each_member's_sign": {"agree": 3, "disagree": 0}, "on_each_pair's_order": {"agree": 3, "disagree": 0}, "mean_difference": -324.0, "mean_absolute_difference_as_percent_of_the_mean_size": 72.4, "mean_absolute_difference_in_changes_between_members_as_percent_of_their_mean_size": 58.0}, "HSE06 against r²SCAN+rVV10": {"on_each_member's_sign": {"agree": 3, "disagree": 0}, "on_each_pair's_order": {"agree": 3, "disagree": 0}, "mean_difference": -0.287, "mean_absolute_difference_as_percent_of_the_mean_size": 2.9, "mean_absolute_difference_in_changes_between_members_as_percent_of_their_mean_size": 4.4}}}, {"quantity": "the energy with no polar shift over the polar form's, on that form's lattice, in meV per cell", "methods_and_checks": ["Plane-wave PAW DFT in VASP, for free-standing layers with static nuclei, each in its method's own structure. Any values in HSE06 or the RPA are instead single points on the r²SCAN+rVV10 structures. Each layer's type of structure is assumed, and it may never have been made in that form. The layer has two puckered planes, in a rectangular cell of 4 atoms. Its polar shift is the metals' along x (armchair), against the chalcogens that they face across the layer. The barrier is the top of the path over the polar form, with that form's lattice held. A free lattice could instead turn its polar axis by way of the form with the shift along the diagonal, which lies far lower. Polarisations, energies and gaps weren't checked against measurements. r²SCAN+rVV10's polar displacements are 21% off those measured in bulk crystals."], "members": [{"member": "SnGeS₂ (Ge and S above, Sn and S below)", "r²SCAN+rVV10": 497.21, "r²SCAN": 663.65, "PBEsol": 99.07, "LDA": 84.27, "HSE06": 475.3}, {"member": "SnS", "r²SCAN+rVV10": 124.56, "r²SCAN": 232.14, "PBEsol": 2.2, "LDA": 0.85, "HSE06": 116.41}, {"member": "SnSiS₂ (Si and S above, Sn and S below)", "note": "In r²SCAN+rVV10, r²SCAN, PBEsol and LDA another form lies lower. Its own record lists a doubt.", "r²SCAN+rVV10": 980.66, "r²SCAN": 1129.2, "PBEsol": 453.9, "LDA": 336.8, "HSE06": 998.85}], "agreement": {"margin": 0.5, "all methods": {"on_each_member's_sign": {"agree": 3, "disagree": 0}, "on_each_pair's_order": {"agree": 3, "disagree": 0}}, "r²SCAN against r²SCAN+rVV10": {"on_each_member's_sign": {"agree": 3, "disagree": 0}, "on_each_pair's_order": {"agree": 3, "disagree": 0}, "mean_difference": 141.0, "mean_absolute_difference_as_percent_of_the_mean_size": 26.4, "mean_absolute_difference_in_changes_between_members_as_percent_of_their_mean_size": 6.9}, "PBEsol against r²SCAN+rVV10": {"on_each_member's_sign": {"agree": 3, "disagree": 0}, "on_each_pair's_order": {"agree": 3, "disagree": 0}, "mean_difference": -349.0, "mean_absolute_difference_as_percent_of_the_mean_size": 65.4, "mean_absolute_difference_in_changes_between_members_as_percent_of_their_mean_size": 47.2}, "LDA against r²SCAN+rVV10": {"on_each_member's_sign": {"agree": 3, "disagree": 0}, "on_each_pair's_order": {"agree": 3, "disagree": 0}, "mean_difference": -394.0, "mean_absolute_difference_as_percent_of_the_mean_size": 73.7, "mean_absolute_difference_in_changes_between_members_as_percent_of_their_mean_size": 60.8}, "HSE06 against r²SCAN+rVV10": {"on_each_member's_sign": {"agree": 3, "disagree": 0}, "on_each_pair's_order": {"agree": 3, "disagree": 0}, "mean_difference": -3.96, "mean_absolute_difference_as_percent_of_the_mean_size": 3.0, "mean_absolute_difference_in_changes_between_members_as_percent_of_their_mean_size": 4.7}}}, {"quantity": "the polar shift along x, in Å", "methods_and_checks": ["Plane-wave PAW DFT in VASP, for free-standing layers with static nuclei, each in its method's own structure. Any values in HSE06 or the RPA are instead single points on the r²SCAN+rVV10 structures. Each layer's type of structure is assumed, and it may never have been made in that form. The layer has two puckered planes, in a rectangular cell of 4 atoms. Its polar shift is the metals' along x (armchair), against the chalcogens that they face across the layer. The barrier is the top of the path over the polar form, with that form's lattice held. A free lattice could instead turn its polar axis by way of the form with the shift along the diagonal, which lies far lower. Polarisations, energies and gaps weren't checked against measurements. r²SCAN+rVV10's polar displacements are 21% off those measured in bulk crystals."], "members": [{"member": "SnGeS₂ (Ge and S above, Sn and S below)", "r²SCAN+rVV10": 0.582, "r²SCAN": 0.655, "PBEsol": 0.328, "LDA": 0.307}, {"member": "SnS", "r²SCAN+rVV10": 0.427, "r²SCAN": 0.511, "PBEsol": 0.146, "LDA": 0.115}, {"member": "SnSiS₂ (Si and S above, Sn and S below)", "note": "In r²SCAN+rVV10, r²SCAN, PBEsol and LDA another form lies lower. Its own record lists a doubt.", "r²SCAN+rVV10": 0.719, "r²SCAN": 0.776, "PBEsol": 0.533, "LDA": 0.471}], "agreement": {"margin": 0.01, "all methods": {"on_each_member's_sign": {"agree": 3, "disagree": 0}, "on_each_pair's_order": {"agree": 3, "disagree": 0}}, "r²SCAN against r²SCAN+rVV10": {"on_each_member's_sign": {"agree": 3, "disagree": 0}, "on_each_pair's_order": {"agree": 3, "disagree": 0}, "mean_difference": 0.0713, "mean_absolute_difference_as_percent_of_the_mean_size": 12.4, "mean_absolute_difference_in_changes_between_members_as_percent_of_their_mean_size": 9.2}, "PBEsol against r²SCAN+rVV10": {"on_each_member's_sign": {"agree": 3, "disagree": 0}, "on_each_pair's_order": {"agree": 3, "disagree": 0}, "mean_difference": -0.24, "mean_absolute_difference_as_percent_of_the_mean_size": 41.7, "mean_absolute_difference_in_changes_between_members_as_percent_of_their_mean_size": 32.5}, "LDA against r²SCAN+rVV10": {"on_each_member's_sign": {"agree": 3, "disagree": 0}, "on_each_pair's_order": {"agree": 3, "disagree": 0}, "mean_difference": -0.278, "mean_absolute_difference_as_percent_of_the_mean_size": 48.3, "mean_absolute_difference_in_changes_between_members_as_percent_of_their_mean_size": 21.9}}}, {"quantity": "the gap, in eV", "methods_and_checks": ["Plane-wave PAW DFT in VASP, for free-standing layers with static nuclei, each in its method's own structure. Any values in HSE06 or the RPA are instead single points on the r²SCAN+rVV10 structures. Each layer's type of structure is assumed, and it may never have been made in that form. The layer has two puckered planes, in a rectangular cell of 4 atoms. Its polar shift is the metals' along x (armchair), against the chalcogens that they face across the layer. The barrier is the top of the path over the polar form, with that form's lattice held. A free lattice could instead turn its polar axis by way of the form with the shift along the diagonal, which lies far lower. Polarisations, energies and gaps weren't checked against measurements. r²SCAN+rVV10's polar displacements are 21% off those measured in bulk crystals."], "members": [{"member": "SnGeS₂ (Ge and S above, Sn and S below)", "r²SCAN+rVV10": 1.685, "r²SCAN": 1.727, "PBEsol": 1.257, "PBEsol with spin–orbit coupling": 1.211, "LDA": 1.239, "HSE06": 2.036}, {"member": "SnS", "r²SCAN+rVV10": 1.862, "r²SCAN": 1.914, "PBEsol": 1.243, "PBEsol with spin–orbit coupling": 1.178, "LDA": 1.174, "HSE06": 2.206}, {"member": "SnSiS₂ (Si and S above, Sn and S below)", "note": "In r²SCAN+rVV10, r²SCAN, PBEsol and LDA another form lies lower. Its own record lists a doubt.", "r²SCAN+rVV10": 1.182, "r²SCAN": 1.223, "PBEsol": 0.736, "PBEsol with spin–orbit coupling": 0.724, "LDA": 0.736, "HSE06": 1.549}], "agreement": {"margin": 0.02, "all methods": {"on_each_member's_sign": {"agree": 3, "disagree": 0}, "on_each_pair's_order": {"agree": 2, "disagree": 1}}, "r²SCAN against r²SCAN+rVV10": {"on_each_member's_sign": {"agree": 3, "disagree": 0}, "on_each_pair's_order": {"agree": 3, "disagree": 0}, "mean_difference": 0.045, "mean_absolute_difference_as_percent_of_the_mean_size": 2.9, "mean_absolute_difference_in_changes_between_members_as_percent_of_their_mean_size": 1.6}, "PBEsol against r²SCAN+rVV10": {"on_each_member's_sign": {"agree": 3, "disagree": 0}, "on_each_pair's_order": {"agree": 2, "disagree": 0, "too_close_to_tell": 1}, "mean_difference": -0.498, "mean_absolute_difference_as_percent_of_the_mean_size": 31.6, "mean_absolute_difference_in_changes_between_members_as_percent_of_their_mean_size": 28.1}, "PBEsol with spin–orbit coupling against r²SCAN+rVV10": {"on_each_member's_sign": {"agree": 3, "disagree": 0}, "on_each_pair's_order": {"agree": 2, "disagree": 1}, "mean_difference": -0.539, "mean_absolute_difference_as_percent_of_the_mean_size": 34.2, "mean_absolute_difference_in_changes_between_members_as_percent_of_their_mean_size": 33.2}, "LDA against r²SCAN+rVV10": {"on_each_member's_sign": {"agree": 3, "disagree": 0}, "on_each_pair's_order": {"agree": 2, "disagree": 1}, "mean_difference": -0.527, "mean_absolute_difference_as_percent_of_the_mean_size": 33.4, "mean_absolute_difference_in_changes_between_members_as_percent_of_their_mean_size": 35.6}, "HSE06 against r²SCAN+rVV10": {"on_each_member's_sign": {"agree": 3, "disagree": 0}, "on_each_pair's_order": {"agree": 3, "disagree": 0}, "mean_difference": 0.354, "mean_absolute_difference_as_percent_of_the_mean_size": 22.5, "mean_absolute_difference_in_changes_between_members_as_percent_of_their_mean_size": 3.4}}}]}